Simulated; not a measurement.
{"formula": "TaNbSe4", "space_group": "C2/m", "property": "orbital make-up of the electronic states", "method": {"name": "r²SCAN+rVV10, with Löwdin's projections of the states", "program": "our DFT code", "known_error": "In our tests on 61 crystals, our DFT code and VASP agreed within 0.05 eV on a centre and 1 point on a share nine times in ten, but another choice of orbitals often changes a share by 10 to 60% of itself, and typically moves a centre by 0.1 eV, or by 0.3 for an early metal's d and 0.7 for a metal's p."}, "notes": ["Our DFT code projects the states on free atoms' orbitals, made orthogonal by Löwdin's method, and our own script averages over energy, so counts and shares are approximate.", "A shell's centre is the mean energy of the middle 80% of its filled states, over all its element's atoms, and its marks are the means around their 10% and 90% points. Its count includes its share of the bonds, so a formally empty shell has one too.", "Energies are from the Fermi level, and states are counted down to −17 eV. A shell may have gaps between its marks, so its centre is a mean and needn't be a level. Weight in a distant band can pull a mark far out, and the centre too.", "Densities of states are of both spins, and are converged to about 5%, except beside narrow peaks and in dips. Those at the Fermi level are averaged over about 0.1 eV, so beside a steep edge they take in its tail.", "The rest of the states lies in shells that aren't named, such as most elements' outer s, or in no orbital, as between the atoms. Most metals' empty p shells aren't projected on, so their neighbours' counts and shares take in part of that weight.", "These states are calculated without spin–orbit coupling, which would split Se 4p and Ta 5d."], "caution": "The crystal's structure or ground state is in some doubt; see the notes after the results.", "structure": {"cell": {"a": 13.949, "b": 3.487, "c": 6.042, "beta": 115.66}, "sites": [["Ta", "2a", 0, 0, 0], ["Nb", "2d", 0, 0.5, 0.5], ["Se", "4i", 0.1307, 0, 0.462], ["Se", "4i", 0.3697, 0, 0.0345]], "relaxed_in": "r²SCAN+rVV10", "starting_structure": "a calculated one from the Alexandria database"}, "values": {"filled_shells": {"Ta 5d": {"electrons_per_atom": 3.8, "centre_eV": null, "lower_mark_eV": null, "upper_mark_eV": -0.5}, "Nb 4d": {"electrons_per_atom": 4.1, "centre_eV": null, "lower_mark_eV": null, "upper_mark_eV": -0.4}, "Se 4p": {"electrons_per_atom": 4.3, "centre_eV": -3.65, "lower_mark_eV": -5.6, "upper_mark_eV": -1.6}}, "states_at_the_fermi_level_per_eV_per_atom": 0.58, "mean_states_per_eV_per_atom_in_ranges_from_the_fermi_level": {"−1.5 to 0 eV": 0.32, "−0.3 to 0 eV": 0.5, "0 to 0.3 eV": 0.6, "0 to 1.5 eV": 0.53}, "shares_at_the_fermi_level_percent": {"Nb 4d": 41, "Ta 5d": 31, "Se 4p": 25, "the rest": 4}, "states_at_the_fermi_level_per_eV_per_atom_of_its_element": {"Ta 5d": 1.08, "Nb 4d": 1.41, "Se 4p": 0.21}}, "ground_state": {"method": "r²SCAN+rVV10", "program": "our DFT code", "energy_above_hull_meV_per_atom": 36, "magnetic_order": "none"}, "notes_on_the_results": {"notes": ["Part of Ta 5d lies far down, among the s bands, which pull its lower mark down to −9.3 eV, and can pull its centre too, which comes out at −3.60 eV, so neither is given as a value.", "Part of Nb 4d lies far down, among the s bands, which pull its lower mark down to −8.7 eV, and can pull its centre too, which comes out at −3.32 eV, so neither is given as a value.", "Within 1.5 eV of the Fermi level the density of states, per eV and atom and averaged over about 0.1 eV, is highest (0.67) at +0.95 eV. Within 1.5 eV of the Fermi level it is lowest (0.21) at −1.10 eV.", "The remaining notes are on the crystal's structure and ground state.", "Another structure of this formula, one built by analogy with a form of TaWSe₄, in space group P-6m2, lies 35 meV per atom below the crystal."]}, "run_times": {"this_property": ["Our DFT code, r²SCAN+rVV10 single point with density of states (6 atoms, 847 k-points, 4,800-point k-mesh for the density of states): 90 s on 16 vCPUs (Intel Xeon)."]}}